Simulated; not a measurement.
{"series": "A metal's adatom takes a ligand from the terrace and desorbs (the metal and its face: Al on Al(111); the element that it takes: I; the atoms of that element that it already has: 1; its other ligands, which are O atoms: 0)", "what_changes": "the atoms of that element on the cell's terrace", "about": "These values are gathered from the members' own records, and the series may have further members that aren't given here. A pair of members is compared in the methods that have both. The methods disagree on it if two put it in opposite orders, each by more than any stated margin, and it's otherwise too close to tell if one is within that margin. Signs are counted likewise. A percentage is null where the mean size is within the margin. Agreement between methods doesn't show that they're right.", "quantities": [{"quantity": "the barrier to the ligand's uptake, from the lowest earlier minimum, in eV", "methods_and_checks": ["Plane-wave PAW DFT on slabs in the DFT code, with no zero-point terms. A learned potential proposed the structures, r²SCAN+rVV10 converged them, and any other method is a single point on those. This sort of step hasn't been checked against measurements. In a related check of 14 measured bonds of H, O, Cl and I atoms to metals, r²SCAN+rVV10 overbound by a mean 12% (28% in the four with a halogen), where RPBE erred by 5%. RPBE has no dispersion term, so can put a state that dispersion binds, as it does a large adsorbed molecule, far too high. The methods' agreement is therefore also counted without it. Each member's path starts from just one arrangement. So a difference of several tenths of an eV, or as much as a barrier itself, may only reflect the side from which the ligand comes, or a missed path."], "members": [{"member": "1", "note": "Its own record lists a doubt. The barrier's saddle is that of the approach across the terrace, with the new bond's atoms still 4.2 Å apart.", "r²SCAN+rVV10": 0.01, "rev-vdW-DF2": 0.01, "RPBE": 0.02}, {"member": "4", "note": "Its own record lists a doubt. The barrier's saddle is that of the approach across the terrace, with the new bond's atoms still 3.9 Å apart.", "r²SCAN+rVV10": 0.02, "rev-vdW-DF2": 0.03, "RPBE": 0.04}], "agreement": {"margin": 0.03, "all methods but RPBE": {"on_each_member's_sign": {"agree": 0, "disagree": 0, "too_close_to_tell": 2}, "on_each_pair's_order": {"agree": 0, "disagree": 0, "too_close_to_tell": 1}}, "all methods": {"on_each_member's_sign": {"agree": 0, "disagree": 0, "too_close_to_tell": 2}, "on_each_pair's_order": {"agree": 0, "disagree": 0, "too_close_to_tell": 1}}, "rev-vdW-DF2 against r²SCAN+rVV10": {"on_each_member's_sign": {"agree": 0, "disagree": 0, "too_close_to_tell": 2}, "on_each_pair's_order": {"agree": 0, "disagree": 0, "too_close_to_tell": 1}, "mean_difference": 0.005, "mean_absolute_difference_as_percent_of_the_mean_size": null, "mean_absolute_difference_in_changes_between_members_as_percent_of_their_mean_size": null}, "RPBE against r²SCAN+rVV10": {"on_each_member's_sign": {"agree": 0, "disagree": 0, "too_close_to_tell": 2}, "on_each_pair's_order": {"agree": 0, "disagree": 0, "too_close_to_tell": 1}, "mean_difference": 0.015, "mean_absolute_difference_as_percent_of_the_mean_size": null, "mean_absolute_difference_in_changes_between_members_as_percent_of_their_mean_size": null}}}, {"quantity": "the reaction energy of the ligand's uptake, to the lowest adsorbed product found, in eV", "methods_and_checks": ["Plane-wave PAW DFT on slabs in the DFT code, with no zero-point terms. A learned potential proposed the structures, r²SCAN+rVV10 converged them, and any other method is a single point on those. This sort of step hasn't been checked against measurements. In a related check of 14 measured bonds of H, O, Cl and I atoms to metals, r²SCAN+rVV10 overbound by a mean 12% (28% in the four with a halogen), where RPBE erred by 5%. RPBE has no dispersion term, so can put a state that dispersion binds, as it does a large adsorbed molecule, far too high. The methods' agreement is therefore also counted without it."], "members": [{"member": "1", "note": "Its own record lists a doubt.", "r²SCAN+rVV10": -0.29, "rev-vdW-DF2": -0.26, "RPBE": -0.22}, {"member": "4", "note": "Its own record lists a doubt.", "r²SCAN+rVV10": -0.3, "rev-vdW-DF2": -0.26, "RPBE": -0.21}], "agreement": {"margin": 0.03, "all methods but RPBE": {"on_each_member's_sign": {"agree": 2, "disagree": 0}, "on_each_pair's_order": {"agree": 0, "disagree": 0, "too_close_to_tell": 1}}, "all methods": {"on_each_member's_sign": {"agree": 2, "disagree": 0}, "on_each_pair's_order": {"agree": 0, "disagree": 0, "too_close_to_tell": 1}}, "rev-vdW-DF2 against r²SCAN+rVV10": {"on_each_member's_sign": {"agree": 2, "disagree": 0}, "on_each_pair's_order": {"agree": 0, "disagree": 0, "too_close_to_tell": 1}, "mean_difference": 0.035, "mean_absolute_difference_as_percent_of_the_mean_size": 11.9, "mean_absolute_difference_in_changes_between_members_as_percent_of_their_mean_size": null}, "RPBE against r²SCAN+rVV10": {"on_each_member's_sign": {"agree": 2, "disagree": 0}, "on_each_pair's_order": {"agree": 0, "disagree": 0, "too_close_to_tell": 1}, "mean_difference": 0.08, "mean_absolute_difference_as_percent_of_the_mean_size": 27.1, "mean_absolute_difference_in_changes_between_members_as_percent_of_their_mean_size": null}}}, {"quantity": "the desorption energy of the lowest adsorbed product found, in eV", "methods_and_checks": ["Plane-wave PAW DFT on slabs in the DFT code, with no zero-point terms. A learned potential proposed the structures, r²SCAN+rVV10 converged them, and any other method is a single point on those. This sort of step hasn't been checked against measurements. In a related check of 14 measured bonds of H, O, Cl and I atoms to metals, r²SCAN+rVV10 overbound by a mean 12% (28% in the four with a halogen), where RPBE erred by 5%. RPBE has no dispersion term, so can put a state that dispersion binds, as it does a large adsorbed molecule, far too high. The methods' agreement is therefore also counted without it."], "members": [{"member": "1", "note": "Its own record lists a doubt.", "r²SCAN+rVV10": 2.43, "rev-vdW-DF2": 2.38, "RPBE": 1.63}, {"member": "4", "note": "Its own record lists a doubt.", "r²SCAN+rVV10": 2.52, "rev-vdW-DF2": 2.46, "RPBE": 1.42}], "agreement": {"margin": 0.03, "all methods but RPBE": {"on_each_member's_sign": {"agree": 2, "disagree": 0}, "on_each_pair's_order": {"agree": 1, "disagree": 0}}, "all methods": {"on_each_member's_sign": {"agree": 2, "disagree": 0}, "on_each_pair's_order": {"agree": 0, "disagree": 1}}, "rev-vdW-DF2 against r²SCAN+rVV10": {"on_each_member's_sign": {"agree": 2, "disagree": 0}, "on_each_pair's_order": {"agree": 1, "disagree": 0}, "mean_difference": -0.055, "mean_absolute_difference_as_percent_of_the_mean_size": 2.2, "mean_absolute_difference_in_changes_between_members_as_percent_of_their_mean_size": 11.1}, "RPBE against r²SCAN+rVV10": {"on_each_member's_sign": {"agree": 2, "disagree": 0}, "on_each_pair's_order": {"agree": 0, "disagree": 1}, "mean_difference": -0.95, "mean_absolute_difference_as_percent_of_the_mean_size": 38.4, "mean_absolute_difference_in_changes_between_members_as_percent_of_their_mean_size": 333.3}}}, {"quantity": "the reaction energy, to the product in the gas, in eV", "methods_and_checks": ["Plane-wave PAW DFT on slabs in the DFT code, with no zero-point terms. A learned potential proposed the structures, r²SCAN+rVV10 converged them, and any other method is a single point on those. This sort of step hasn't been checked against measurements. In a related check of 14 measured bonds of H, O, Cl and I atoms to metals, r²SCAN+rVV10 overbound by a mean 12% (28% in the four with a halogen), where RPBE erred by 5%. RPBE has no dispersion term, so can put a state that dispersion binds, as it does a large adsorbed molecule, far too high. The methods' agreement is therefore also counted without it."], "members": [{"member": "1", "note": "Its own record lists a doubt.", "r²SCAN+rVV10": 2.14, "rev-vdW-DF2": 2.11, "RPBE": 1.41}, {"member": "4", "note": "Its own record lists a doubt.", "r²SCAN+rVV10": 2.22, "rev-vdW-DF2": 2.2, "RPBE": 1.22}], "agreement": {"margin": 0.03, "all methods but RPBE": {"on_each_member's_sign": {"agree": 2, "disagree": 0}, "on_each_pair's_order": {"agree": 1, "disagree": 0}}, "all methods": {"on_each_member's_sign": {"agree": 2, "disagree": 0}, "on_each_pair's_order": {"agree": 0, "disagree": 1}}, "rev-vdW-DF2 against r²SCAN+rVV10": {"on_each_member's_sign": {"agree": 2, "disagree": 0}, "on_each_pair's_order": {"agree": 1, "disagree": 0}, "mean_difference": -0.025, "mean_absolute_difference_as_percent_of_the_mean_size": 1.1, "mean_absolute_difference_in_changes_between_members_as_percent_of_their_mean_size": 12.5}, "RPBE against r²SCAN+rVV10": {"on_each_member's_sign": {"agree": 2, "disagree": 0}, "on_each_pair's_order": {"agree": 0, "disagree": 1}, "mean_difference": -0.865, "mean_absolute_difference_as_percent_of_the_mean_size": 39.7, "mean_absolute_difference_in_changes_between_members_as_percent_of_their_mean_size": 337.5}}}]}